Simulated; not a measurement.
{"formula": "Na2Sc2ThTe6", "space_group": "C2/m", "property": "electric field gradients and quadrupole couplings", "method": {"name": "r²SCAN+rVV10", "program": "dft", "known_error": "In our tests on 74 crystals, 83 quadrupole couplings of various elements lay typically 10% from the measured ones, and within 25% four times in five, though small ones can be far off."}, "notes": ["The gradients are for atoms at rest. Vzz is the tensor's principal value of largest size. A coupling is the size of eQVzz/h, for the isotope's tabulated quadrupole moment Q (Stone, IAEA, INDC(NDS)-0833, 2021). A site's number counts its element's sites in the structure's order.", "Spin–orbit coupling is left out, which can move the gradients at and beside Th and Te. In our tests it moved some heavy elements' by next to nothing, and Bi's in Bi₂Se₃ by over half.", "We haven't compared a gradient at Th with measurement, so the known error doesn't cover it.", "The remaining notes are on the crystal's structure and ground state.", "The gap in r²SCAN+rVV10 is typically 20 to 30% too narrow, by our tests.", "With spin–orbit coupling a gap in r²SCAN+rVV10 is usually too narrow, so it needn't be nearer the real one than the gap without."], "structure": {"cell": {"a": 7.391, "b": 12.898, "c": 7.807, "beta": 107.99}, "sites": [["Na", "4g", 0, 0.1599, 0], ["Sc", "4h", 0, 0.3327, 0.5], ["Th", "2c", 0, 0, 0.5], ["Te", "4i", 0.2791, 0, 0.2694], ["Te", "8j", 0.2499, 0.1744, 0.7303]], "relaxed_in": "r²SCAN+rVV10", "starting_structure": "a calculated one from the Alexandria database"}, "values": {"sites": {"Na": {"Vzz_1e21_V_per_m2": -0.099, "asymmetry": 0.59, "Vzz_axis": "at 44° to its shortest bond (to Te)", "isotope": "23Na", "quadrupole_coupling_size_MHz": 0.248, "highest_NQR_line_MHz": 0.131}, "Sc": {"Vzz_1e21_V_per_m2": -0.39, "asymmetry": 0.66, "isotope": "45Sc", "quadrupole_coupling_size_MHz": 2.08, "highest_NQR_line_MHz": 0.426}, "Th": {"Vzz_1e21_V_per_m2": 3.57, "asymmetry": 0.71, "isotope": "229Th", "quadrupole_coupling_size_MHz": 268, "highest_NQR_line_MHz": 74.5}, "Te1": {"Vzz_1e21_V_per_m2": -8.43, "asymmetry": 0.24}, "Te2": {"Vzz_1e21_V_per_m2": -6.59, "asymmetry": 0.5}}}, "ground_state": {"method": "r²SCAN+rVV10", "program": "dft", "energy_above_hull_meV_per_atom": 24, "magnetic_order": "none"}, "run_times": {"this_property": ["r²SCAN+rVV10 single point with electric field gradients (11 atoms, 5×5×5 k-mesh): 13 s on 16 vCPUs (Intel Xeon)."]}}